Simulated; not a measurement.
{"formula": "C14H18Br4GeN2", "space_group": "C2/m", "property": "relaxed structure and formation energy", "method": {"name": "r²SCAN+rVV10", "program": "dft", "known_error": "On molecular and organic crystals with hydrogen in our tests, none with a Hubbard U, it put 14 formation energies 0.1 eV per atom below their measured enthalpies, and made volumes 5% too small, on average. Its competing phases and elements may have used any of our builds. Put on one zero, their energies agreed within 0.13 meV per atom in nine of ten, but about one magnetic run in fifty ended in another state."}, "notes": ["The hull is built from a list of measured and predicted phases of these elements, in the same method. Most of those were relaxed by a learned potential and then loosely by DFT, which in a few left the potential's cell as it was.", "The formation energy leaves out zero-point energy, which matters with so much hydrogen.", "The cohesive energy is relative to free atoms, and not to free molecules.", "An organic compound can lie far above the hull and still keep, since its bonds change only over high barriers.", "The groups are judged by their atoms' distances, and leave out bonds to metals.", "A label such as H1 counts that element's sites, in the structure's order.", "Our list of phases has no other structure of this formula, so none was compared.", "In a crystal of molecules, the gap in r²SCAN+rVV10 was typically 35 to 45% narrower than by G₀W₀ in our tests."], "structure": {"cell": {"a": 16.232, "b": 7.216, "c": 8.077, "beta": 113.18}, "sites": [["N", "4i", 0.1296, 0, 0.9988], ["H", "4i", 0.0792, 0, 0.7211], ["H", "4i", 0.1656, 0, 0.5466], ["H", "4i", 0.1885, 0, 0.276], ["H", "4i", 0.344, 0, 0.4501], ["H", "4i", 0.3658, 0, 0.9975], ["H", "8j", 0.0915, 0.3787, 0.6475], ["H", "8j", 0.2311, 0.3784, 0.3559], ["Ge", "2a", 0, 0, 0], ["C", "4i", 0.1399, 0, 0.8425], ["C", "4i", 0.2014, 0, 0.1544], ["C", "4i", 0.224, 0, 0.8353], ["C", "4i", 0.2315, 0, 0.6568], ["C", "4i", 0.2883, 0, 0.1612], ["C", "4i", 0.2989, 0, 0.9979], ["C", "4i", 0.3661, 0, 0.3391], ["Br", "8j", 0.0454, 0.2426, 0.2315]], "relaxed_in": "r²SCAN+rVV10", "before_relaxation": {"source": "a measured one from the Crystallography Open Database", "space_group": "C2/m", "cell": {"a": 16.318, "b": 7.362, "c": 8.229, "beta": 113.09}, "sites": [["N", "4i", 0.1288, 0, 0.997], ["H", "4i", 0.0897, 0, 0.7394], ["H", "4i", 0.1692, 0, 0.5671], ["H", "4i", 0.1931, 0, 0.2608], ["H", "4i", 0.3426, 0, 0.4333], ["H", "4i", 0.3567, 0, 0.9965], ["H", "8j", 0.0974, 0.3906, 0.651], ["H", "8j", 0.2369, 0.3906, 0.3473], ["Ge", "2a", 0, 0, 0], ["C", "4i", 0.141, 0, 0.8469], ["C", "4i", 0.2015, 0, 0.153], ["C", "4i", 0.2235, 0, 0.8371], ["C", "4i", 0.2331, 0, 0.6616], ["C", "4i", 0.2886, 0, 0.1582], ["C", "4i", 0.2987, 0, 0.9976], ["C", "4i", 0.3657, 0, 0.3378], ["Br", "8j", 0.0446, 0.2371, 0.2263]]}}, "values": {"formation_energy_eV_per_atom": -0.172, "energy_above_hull_meV_per_atom": 139, "cohesive_energy_eV_per_atom": 4.52, "band_gap_eV": 2.14, "gap_is_direct": true, "least_direct_gap_eV": 2.14, "density_g_per_cm3": 2.32, "volume_Å3_per_atom": 11.15, "magnetic_order": "none", "covalent_groups_of_non_metals_per_formula_unit": {"C7H9N": 2}, "dimensions_of_bonding": 0, "is_polar": false, "nearest_neighbours_Å": {"H–C": 1.08, "N–C": 1.34, "C–C": 1.39, "N–Ge": 2.11, "Ge–Br": 2.45}, "neighbours": {"N": "2 C at 1.34 Å (120° apart) and 1 Ge at 2.11 Å", "H1, H2, H3, H4, H5, H6 and H7": "1 C at 1.08 to 1.09 Å", "Ge": "2 N at 2.11 Å (180° apart) and 4 Br at 2.45 Å [GeN₂Br₄ octahedron]", "C1 and C2": "1 H at 1.08 Å, 1 N at 1.34 Å and 1 C at 1.39 Å (N–C–C 122°)", "C3 and C5": "3 C at 1.39 to 1.49 Å", "C4 and C7": "3 H at 1.09 Å and 1 C at 1.49 Å", "C6": "1 H at 1.09 Å and 2 C at 1.39 and 1.40 Å (C–C–C 120°)", "Br": "1 Ge at 2.45 Å"}, "lowest_mixture_of_other_formulas": [{"formula": "CH4", "space_group": "I-43m", "share_of_atoms": 0.321, "formation_energy_eV_per_atom": -0.258, "structure_is_from": "the Materials Project"}, {"formula": "NH4Br", "space_group": "P-43m", "share_of_atoms": 0.308, "formation_energy_eV_per_atom": -0.6, "structure_is_from": "the Materials Project"}, {"formula": "C", "share_of_atoms": 0.295}, {"formula": "GeBr2", "space_group": "P2_1/c", "share_of_atoms": 0.077, "formation_energy_eV_per_atom": -0.563, "structure_is_from": "the Materials Project"}], "energy_above_that_mixture_meV_per_atom": 139}, "measured": ["Measured at 173 K: a = 16.318 Å, b = 7.362 Å, c = 8.229 Å and β = 113.09° (Hensen et al., Acta Crystallographica C, 1999; COD 2009200). The relaxed volume is 4.4% smaller. In the measured cell, the relaxed fractional coordinates put every atom but H within 0.06 Å of its measured place, and every H within 0.18 Å. A measured place of H is often rough, above all where it was found with X-rays, which hardly see H and put it too near the atom that it is bonded to.", "Measured: volume 11.66 Å³/atom (173 K, diffraction)."], "notes_on_the_results": {"notes": ["DFT reaches this structure both by itself and after a learned potential has taken the relaxation's first steps. No distortion of lower symmetry was looked for, except any that an order of spins or orbitals brings, so the crystal may be unstable against one.", "The strongest bonds, judged by their lengths, form separate GeC₁₄N₂H₁₈Br₄ groups, and the shortest contact between those is H–H at 2.36 Å. Between atoms other than H it is C–C at 3.61 Å.", "The formation energy is relative to N₂ molecules, H₂ molecules, diamond Ge, graphite and solid Br₂.", "No moments survive from a start with parallel spins.", "The band gap is direct, at the zone-boundary point k = (1, 0, 0). Here k is in the reciprocal axes of the conventional cell."]}, "run_times": {"relaxation_and_ground_state": ["The learned potential PET-MAD, first guess at the structure, which DFT may not use (39 atoms): 15 s on 4 vCPUs (Intel Xeon).", "r²SCAN+rVV10 single point, 2 runs (39 atoms, 3×3×3 k-mesh, spin-polarised): 9 to 11 s each on 16 vCPUs (AMD EPYC).", "r²SCAN+rVV10 relaxation, 4 runs (39 atoms): from 10 s (16 k-points, 5 steps) to 18 s (3×3×3 k-mesh, 9 steps) on 16 vCPUs (AMD EPYC), summing to 59 s.", "r²SCAN+rVV10 single point with band energies, 2 runs (39 atoms, 30 k-points): 7 s (bands at 5 k-points) and 13 s (bands at 64 k-points) on 16 vCPUs (AMD EPYC).", "Together these used 27 vCPU-minutes."]}}